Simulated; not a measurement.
{"formula": "Sr3PtIn", "space_group": "C2/m", "property": "optical response and colour of a metal", "method": {"name": "r²SCAN", "program": "dft", "known_error": "In our tests on 21 metals, its reflectance near 633 nm missed the measured one by 4 percentage points in the median, but by 19 to 28 in copper, TiN and AuAl₂, and in an earlier test by 38 in VN."}, "notes": ["The spectrum is that of independent particles, without local fields or spin–orbit coupling. The free electrons' damping isn't calculated, but taken as 0.1 eV. The transitions between bands are smeared by 0.1 eV, and their lifetimes, which would smooth peaks and dips, are left out.", "A reflectance is a flat surface's at normal incidence, and the colour is that of its mirror reflection in daylight. They and ε are means over polarisations. The film is free-standing and has that mean ε, and the sunlight is AM1.5G. The sphere is far smaller than the wavelength, and a value for a range is a mean over photon energy.", "The lowest plasmon is taken as the first energy at which ε₁ rises through zero with an ε₂ under 2, or under 5 if that zero is sharp. The strongest peak of energy loss can lie far higher. Over 8 eV ε₁ often grazes zero, so the plasmon can be many eV wide, and another zero could have counted. Its energy hasn't been tested against measurement."], "structure": {"cell": {"a": 16.665, "b": 4.678, "c": 10.799, "beta": 122.63}, "sites": [["Sr", "4i", 0.0988, 0, 0.4514], ["Sr", "4i", 0.3311, 0, 0.1875], ["Sr", "4i", 0.3612, 0, 0.7848], ["Pt", "4i", 0.2708, 0, 0.4204], ["In", "4i", 0.066, 0, 0.9314]], "relaxed_in": "r²SCAN", "starting_structure": "a calculated one from the Alexandria database"}, "values": {"unscreened_plasma_energy_of_free_electrons_eV": 2.56, "least_unscreened_plasma_energy_over_polarisations_eV": 2.03, "polarisation_of_plasmon_and_onset": "in the direction in which the crystal conducts best", "lowest_plasmon_eV": 9.95, "interband_onset_eV": null, "reflectance_percent": {"450 nm": 49, "550 nm": 53, "633 nm": 55, "650 nm": 55}, "permittivity_at_633_nm": {"ε1": -4.7, "ε2": 12}, "interband_ε2": {"0.5 eV": 50, "0.75 eV": 34, "1 eV": 26, "1.25 eV": 19, "1.5 eV": 18, "2 eV": 12, "3 eV": 5.2, "5 eV": 3.6}, "plasmonic_quality_−ε1/ε2_at_633_nm": 0.4, "colour_CIELAB": {"L*": 78, "a*": -1, "b*": 5, "C*": 5}, "sunlight_absorbed_by_an_opaque_piece_percent": 43, "daylight_through_a_10_nm_film_percent": 40, "width_of_hyperbolic_range_eV": 0.0, "absorption_of_a_small_sphere_in_water_um2_per_um3": {"400 to 700 nm": 34, "700 to 1350 nm": 7.6}, "mean_interband_ε2_from_800_to_2500_nm": 28}, "ground_state": {"method": "r²SCAN", "program": "dft", "energy_above_hull_meV_per_atom": 94, "magnetic_order": "none"}, "notes_on_the_results": {"notes": ["The free electrons' plasma energy is 2.56 eV (3.2 along b, 2.3 nearly perpendicular to the ab plane and 2.0 at 5° from a). The plasmon is given for light polarised in the direction in which the crystal conducts best. That polarisation's ε₁ first rises through zero at 4.20 eV, but with an ε₂ of 2.8 that is too damped to count as a plasmon. With such a loss a zero counts only if its width is under a fifth of its energy, and this one's width is 1.49 eV. The lowest zero that is sharp, or has little loss, is the plasmon at 9.95 eV.", "For light polarised in the direction in which the crystal conducts best, the ε₂ of the transitions between bands is already over 1 at 0.3 eV, the lowest energy that is looked at, so no onset is given. A clear window, in which it stays under 1 just above the plasmon, is looked for only where the plasmon lies under 5 eV.", "At 633 nm, by axis, ε is −9.2 + 12i at 28° from a, −2.4 + 10i along b and −2.4 + 13i at 61° from c. Depending on the polarisation, the reflectance runs from 49 to 64%, a contrast of 16 points by the unrounded values.", "Between 0.5 and 5 eV, a small sphere of it in water absorbs with its most prominent peak at 3.58 eV, where its cross-section for each volume is 75 μm² per μm³ and ε is −2.1 + 3.4i for the polarisation that absorbs most. The sphere's plasmon needs ε₁ near −3.5 and a small ε₂.", "From 3.41 eV to 4.92 eV, ε₁ is negative for one polarisation and positive for another, and that is the widest of several such stretches. But to count as hyperbolic it has to be larger in size than ε₂ in both, and no such range is 0.05 eV wide. Within that stretch it comes nearest at 3.68 eV, where ε is −1.6 + 3.2i along b and 0.79 + 4.5i nearly perpendicular to the bc plane."]}, "run_times": {"this_property": ["r²SCAN single point with independent-particle optics (10 atoms, 189 k-points, 196 bands, k·p interpolation between the k-points): 68 s on 16 vCPUs (AMD EPYC)."]}}